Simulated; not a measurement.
{"formula": "Tl2CaPbO6", "space_group": "R3", "property": "Bader charges", "method": {"name": "r²SCAN, with Bader's analysis of the density", "program": "our DFT code", "known_error": "In our tests on over 100 crystals, our DFT code's and VASP's mean charges of an element differed by 0.01 e in the median, and by about 0.3 e at most, in perchlorates, where our DFT code's match a calculation with all the electrons."}, "notes": ["A Bader charge is not an oxidation state: in a salt it's usually smaller, and in an alloy it also counts how the atoms share the space.", "Our own script averages the atoms' charges, and gives any maximum of the density on a bond between two like atoms of a non-metal or metalloid to those atoms.", "The values leave out spin–orbit coupling."], "values": {"mean_charges_e": {"Tl": 1.58, "Ca": 1.61, "Pb": 2.11, "O": -1.15}, "mean_basin_volumes_Å3": {"Tl": 16.8, "Ca": 11.8, "Pb": 14.3, "O": 14.1}}, "structure": {"cell": {"a": 5.753, "c": 15.095}, "sites": [["Tl", "3a", 0, 0, 0], ["Tl", "3a", 0, 0, 0.4991], ["Ca", "3a", 0, 0, 0.22], ["Pb", "3a", 0, 0, 0.7141], ["O", "9b", 0.0058, 0.7177, 0.6152], ["O", "9b", 0.0357, 0.3542, 0.7777]], "relaxed_in": "r²SCAN", "starting_structure": "a calculated one from the Alexandria database"}, "ground_state": {"method": "r²SCAN", "program": "our DFT code", "energy_above_hull_meV_per_atom": 18, "magnetic_order": "none"}, "notes_on_the_results": {"notes": ["The remaining notes are on the crystal's structure and ground state.", "At its size, the gap in r²SCAN is typically 20 to 40% too narrow, by our tests, and can be under half the real one."]}, "run_times": {"this_property": ["Our DFT code, r²SCAN single point with Bader charges (10 atoms, 320 k-points): 29 s on 4 vCPUs (Intel Xeon)."]}}